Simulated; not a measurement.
{"formula": "BaSn2S5", "space_group": "Pccn", "property": "the band gap in LAK, TASK, mTASK or HLE17, semilocal stand-ins for a hybrid", "method": {"name": "a meta-GGA made for gaps, starting from the crystal as relaxed in r²SCAN+rVV10", "program": "VASP 6.6.1", "settings": {"functional": "TASK"}, "run_in": "TASK", "in_general": "Each meta-GGA is self-consistent on the ground state's structure and magnetic order, without spin–orbit coupling. Against measured gaps, our mean signed errors for s–p semiconductors and for insulators over 4.5 eV were: TASK +0.1 and −0.5 eV, mTASK +0.4 and +0.5, LAK −0.2 and −2.4, HLE17 −0.3 and −1.7, and r²SCAN −0.6 and −2.5. All were low for oxides with empty d shells, and TASK averaged −0.7 in oxides and fluorides. VASP gives the levels, and our own scripts find the band edges. Any check in GPAW calls Libxc through a wrapper of our own for LAK and HLE17, and makes some of its PAW files afresh."}, "structure": {"cell": {"a": 6.673, "b": 10.693, "c": 11.352}, "sites": [["Ba", "4c", 0.25, 0.25, 0.1979], ["Sn", "8e", 0.2463, 0.5597, 0.4716], ["S", "4d", 0.25, 0.75, 0.3438], ["S", "8e", 0.0499, 0.5287, 0.6505], ["S", "8e", 0.0708, 0.1357, 0.4364]], "relaxed_in": "r²SCAN+rVV10", "starting_structure": "a measured one from the Crystallography Open Database"}, "values": {"band_gap_in_TASK_in_eV": 2.55, "excess_of_the_least_direct_gap_over_the_band_gap_in_TASK_in_eV": 0.01}, "notes_on_the_results": {"notes": ["Band gap in TASK, by VASP, on the structure that r²SCAN+rVV10 gave: 2.55 eV, indirect, from a point near k = (0, 0, 0.39) to Γ. At their nearest, the two edges' k-points lie 0.22 Å⁻¹ apart. The least direct gap is 2.56 eV, at a point near k = (0, 0, 0.36). Here k is in the reciprocal axes of the conventional cell.", "Band gap in r²SCAN+rVV10 itself, by our DFT code in the ground state: 1.97 eV, indirect, from a point near k = (0, 0, 0.39) to Γ."]}, "run_times": {"this_calculation": ["VASP, TASK ground state and band-edge search (32 atoms, 12 k-points): 48 min on 16 vCPUs (AMD EPYC)."]}}